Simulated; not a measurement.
{"step": "Al(N(CH3)2)2* + Ti(CH3)Cl3* → Al(N(CH3)2)2Cl* + Ti(CH3)Cl2*", "face": "γ-TiAl(110)", "about": "Part of a network of reactions for the thermal atomic layer deposition of TiAl on itself. The slab was cut from the crystal at rev-vdW-DF2's lattice (a = 2.808, c = 4.064 Å), and is 8.4 Å thick, with its lowest 57% of atoms held and Al outermost. Its indices are those of the usual four-atom cell, whose a is √2 times that one. In rev-vdW-DF2 it had the lowest surface energy, by only 1 to 3%, of 8 endings of 5 low-index faces that aren't polar, each in its smallest cell, at chemical potentials midway between those of the film's equilibria with its two neighbouring solids. In rev-vdW-DF2's tests of this slab with Cl, CO and an adatom, a finer k-mesh than the energies' moved an energy of adsorption by up to 0.02 eV (1.3%), a wider cell (where the site was the same) by 0.02 eV (1.4%), and more held layers by 0.09 eV (6.0%), where the percentages are of those energies' mean size. The film is taken to be this form of the crystal, though it may grow in another, or be amorphous. The clean slab has no moment in rev-vdW-DF2, but r²SCAN+rVV10 has a magnetic state that is 5 meV an atom lower, which isn't used.", "method": "Plane-wave PAW DFT in our DFT code. rev-vdW-DF2 made the structures and vibrations, from starts that learned potentials proposed, and r²SCAN+rVV10, optB88-vdW and RPBE are single points on those structures. optB88-vdW is close kin to rev-vdW-DF2, so their agreement shows little, and RPBE has no dispersion, so it binds large fragments too weakly. A star marks what is adsorbed. Each fragment is alone in its cell on a clean face, where a film that grows is crowded and rough. Energies are electronic, with no zero-point energy unless they say so. The slab is Al64Ti48, with its lowest 64 atoms held, in a cell of 1.83 nm² by 25 Å, with a dipole correction. Its k-mesh is 2×2 shifted for structures and 2×2 shifted for energies, which are extrapolated from a Gaussian smearing of 0.2 eV. Each energy had a search for lower electronic states. rev-vdW-DF2's also tested for a magnet, and the other methods have spin only where it found one. Wavenumbers are with the slab held still, so by the reduced mass the stretch of a bond to one of its atoms is too low, by up to about half where that atom is much the lighter. Reactants and products are each at their lowest found, and apart, from runs that aren't among those timed here. For a metal complex that any cycle doses, a whole silane, H2, O2, O3 and N2O, that is only among the forms in which it lands from the gas. Atoms count as bonded within 1.22 times the sum of their covalent radii plus 0.1 Å, and hollows of different stacking aren't told apart.", "search": "The learned potential PET-MAD began 18 scans and 40 guesses with the bonds half made, and refined the lowest, which it also tried at 24 other places. Another learned potential climbed from 32 copies of the lowest tops. DFT tried 3 of the lowest paths, and a lower one may exist. Moves between sites and conformers are taken to be faster than the step. One calculator jumped between all these structures, which is the likely cause of any warning on its trajectory's energy.", "known_errors": ["Against 15 barriers of small molecules on Ru, Rh, Ir and NiAl, derived from measurements (three are those of functionals that match molecular beams, one of them RPBE), the mean absolute error was 0.41 eV (46% of the mean size) in rev-vdW-DF2, 0.50 (55%) in r²SCAN+rVV10, 0.35 (39%) in optB88-vdW and 0.16 (18%) in RPBE. On average rev-vdW-DF2 put the 7 from the gas 0.56 eV (77%) too low, the 5 splittings on the surface 0.29 eV (31%) too low and the 3 recombinations 0.28 eV (22%) too high. In rev-vdW-DF2, 29 differences between them of over 0.2 eV (0.87 on average) were 58% off, and 86% had the right sign. So rev-vdW-DF2 missed our pass mark (0.2 eV and 25%, with differences under 50% off and 85% right in sign). RPBE met it. Trends between faces are barely tested. No measured case had a halogen, a precursor or a large ligand, or was on Mo or a silicide.", "In all 26 whole reactions that were checked against tabulated enthalpies (of metal halides, carbonyls and RuO₄), all four methods put the way from the gaseous precursor to the film too far uphill, by a mean 1.6 to 1.9 eV a molecule (47% to 57% of the mean size). Their spread doesn't show this error, and how it's shared among the steps is unknown.", "A random 162 steps were searched again on PET-MAD alone, about three times as hard and from another seed. In rev-vdW-DF2 its top was over 0.1 eV lower (about 14% of a typical barrier) in 24, and that much higher in 11. Only 10 of the lower ones were converged saddles that lead to the products, and those were at most 0.5 eV lower.", "As a test of the program alone, VASP made r²SCAN+rVV10 single points on the same structures for 1099 steps of smaller fragments without spin. Its barriers differed from our DFT code's by a mean 0.004 eV (0.6% of their mean size), and by at most 0.03."], "outcome": "The top is a saddle that was converged on DFT's forces, with a negative curvature along its mode. DFT relaxations from its two sides gave the structures before and after it. Those could stop at 0.05 eV/Å, so either may be a shelf and no true minimum.", "top_above_the_reactants_eV": {"rev-vdW-DF2": 0.54, "r²SCAN+rVV10": 0.61, "optB88-vdW": 0.52, "RPBE": 0.71, "range": "0.19 eV, 32% of their mean size (0.09 eV without RPBE)"}, "reaction_energy_eV": {"rev-vdW-DF2": 0.15, "r²SCAN+rVV10": 0.17, "optB88-vdW": 0.12, "RPBE": 0.14, "range": "0.05 eV, 34% of their mean size (0.05 eV without RPBE)", "signs": "agree"}, "rates": {"about": "By transition-state theory, at kT/h over the highest in free energy of the top and the two sides, with no tunnelling, diffusion or count of equivalent paths. Where two fragments meet, a constant is per site, and is to be multiplied by both coverages. The adsorbate's atoms vibrate harmonically on a rigid slab, with imaginary modes and those under 50 cm⁻¹ raised to that, which understates the entropy of what is loosely bound.", "°C": [200, 300, 400], "forward": {"rev-vdW-DF2_zero_point_change_to_the_top_eV": -0.01, "rev-vdW-DF2_prefactor_over_the_top_at_300_°C_per_s": "1.0e+13", "log10_rate_constant_per_s": {"rev-vdW-DF2": [7.3, 8.4, 9.1], "r²SCAN+rVV10": [6.6, 7.8, 8.6], "optB88-vdW": [7.6, 8.5, 9.2], "RPBE": [5.5, 6.8, 7.8], "range": [2.1, 1.7, 1.4], "range_without_RPBE": [1.0, 0.7, 0.6]}}, "backward": {"rev-vdW-DF2_zero_point_change_to_the_top_eV": -0.03, "rev-vdW-DF2_prefactor_over_the_top_at_300_°C_per_s": "8.3e+12", "log10_rate_constant_per_s": {"rev-vdW-DF2": [9.1, 9.8, 10.3], "r²SCAN+rVV10": [8.6, 9.4, 9.9], "optB88-vdW": [8.9, 9.6, 10.2], "RPBE": [7.1, 8.1, 8.9], "range": [2.0, 1.7, 1.4], "range_without_RPBE": [0.5, 0.4, 0.4]}}}, "in_rev-vdW-DF2": {"apart": {"Al(N(CH3)2)2*": "Al to 4 Al and 1 Ti; N to 1 Al (×2)", "Ti(CH3)Cl3*": "Ti to 4 Al and 1 Ti; C to 1 Al; Cl to 1 Al (×3)", "Al(N(CH3)2)2Cl*": "Al to 4 Al and 1 Ti; N to 1 Al (×2)", "Ti(CH3)Cl2*": "Ti to 4 Al and 1 Ti; C to 1 Al; Cl to 1 Al (×2)"}, "along_the_path": {"before": {"eV_against_the_top_on_the_structures_mesh": -0.68, "parting_Ti20–Cl26_Å": 2.48, "forming_Al1–Cl26_Å": 4.9, "bonded": "Al to 4 Al and 1 Ti; N to 1 Al (×2); Ti to 4 Al and 1 Ti; C to 1 Al; Cl to 1 Al (×3)"}, "top": {"eV_against_the_top_on_the_structures_mesh": 0.0, "parting_Ti20–Cl26_Å": 3.87, "forming_Al1–Cl26_Å": 3.1, "bonded": "Al to 4 Al and 1 Ti; N to 1 Al (×2); Ti to 4 Al and 1 Ti; C to 1 Al; Cl to 1 Al (×2); Cl to 2 Al"}, "after": {"eV_against_the_top_on_the_structures_mesh": -0.23, "parting_Ti20–Cl26_Å": 4.59, "forming_Al1–Cl26_Å": 2.34, "bonded": "Al to 3 Al and 1 Ti; N to 1 Al (×2); Ti to 4 Al and 1 Ti; C to 1 Al; Cl to 1 Al (×3)"}}, "at_the_top": {"bonds_to_the_slab_Å": {"Al1–Ti(s)": [2.61], "Al1–Al(s)": [2.73, 2.73, 2.77, 3.01], "N6–Al(s)": [2.1], "N15–Al(s)": [2.11], "Ti20–Ti(s)": [2.67], "Ti20–Al(s)": [2.71, 2.85, 2.94, 3.04], "C21–Al(s)": [2.22], "Cl25–Al(s)": [2.45], "Cl26–Al(s)": [2.42, 2.77], "Cl27–Al(s)": [2.49]}, "own_bonds_Å": {"Al1–N6": 1.98, "C2–N6": 1.48, "N6–C7": 1.48, "Al1–N15": 1.96, "C11–N15": 1.48, "N15–C16": 1.48, "Ti20–C21": 2.25, "Ti20–Cl25": 2.39, "Ti20–Cl27": 2.36}, "bader_charge_e": -2.54, "bader_charges_e": {"Al1": 1.08, "C2": 0.29, "N6": -1.49, "C7": 0.29, "C11": 0.3, "N15": -1.5, "C16": 0.29, "Ti20": 1.13, "C21": -0.68, "Cl25": -0.76, "Cl26": -0.82, "Cl27": -0.74}, "work_function_eV": {"clean": 4.27, "with_it": 3.86}, "d_band_centre_of_the_bonded_atoms_when_clean_eV": 1.13, "largest_move_of_a_slab_atom_Å": 0.21, "wavenumbers_cm-1": "81i 54 63 78 86 90 95 115 118 128 130 143 150 164 165 176 181 189 197 198 227 242 251 255 264 270 286 291 297 337 352 357 398 407 422 494 529 560 630 884 889 1015 1021 1074 1075 1089 1099 1133 1134 1191 1201 1205 1351 1380 1383 1392 1406 1410 1413 1419 1433 1434 1437 1438 1450 1454 2824 2883 2891 2900 2904 2936 2952 2957 2957 2958 2959 3001 3020 3023 3032", "structure_Å": "Al1 0.00 0.00 1.28; C2 -2.08 -1.43 3.02; H3 -3.16 -1.42 3.25; H4 -1.84 -2.38 2.53; H5 -1.52 -1.37 3.98; N6 -1.75 -0.28 2.15; C7 -2.24 0.95 2.80; H8 -2.03 1.82 2.15; H9 -1.76 1.10 3.78; H10 -3.34 0.91 2.95; C11 1.34 1.96 2.97; H12 0.93 1.71 3.96; H13 0.63 2.63 2.46; H14 2.28 2.52 3.11; N15 1.58 0.74 2.16; C16 2.52 -0.12 2.91; H17 2.75 -1.03 2.34; H18 3.45 0.43 3.11; H19 2.09 -0.43 3.88; Ti20 1.97 -6.49 1.44; C21 2.33 -8.55 2.29; H22 3.39 -8.81 2.42; H23 2.07 -7.87 3.14; H24 1.70 -9.43 2.49; Cl25 3.95 -5.65 2.50; Cl26 0.77 -2.88 2.14; Cl27 -0.18 -6.50 2.42; Ti(s) -0.15 0.18 -1.32; Al(s) 2.23 1.13 0.19; Al(s) -0.08 2.67 -0.10; Al(s) -2.48 -0.61 0.21; Al(s) -0.21 -2.39 -0.02; Ti(s) 2.00 -6.40 -1.22; Al(s) 2.13 -3.86 -0.06; Al(s) 4.37 -5.46 0.09; Al(s) -0.39 -7.23 0.04; Al(s) 1.95 -8.87 0.13"}}, "notes": ["Whatever has over nine atoms other than H is in a wider cell than the rest. Each energy is taken against its own cell's clean slab."], "doubts": ["Some of these results are doubtful; see the notes after them."], "notes_on_the_results": {"doubts": ["Ti(CH3)Cl2* has a moment, but r²SCAN+rVV10 would make the whole slab a magnet. So that method ran without spin, and its energy includes rev-vdW-DF2's change with spin, of -0.01 eV.", "Ti(CH3)Cl2* has a moment in RPBE that differs from rev-vdW-DF2's by over 2 μB, so that energy may include the slab's own magnetism.", "The minimum just before the top, with the reactants side by side, lies 0.14 eV below them apart, so the barrier from there is that much higher."]}, "run_times": ["a search for a fragment's poses with the learned potential PET-MAD (131 atoms): 599 s on 16 vCPUs (AMD EPYC).", "a search for a step's saddles with the learned potential PET-MAD (139 atoms): 5,008 s on 16 vCPUs (Intel Xeon).", "rev-vdW-DF2 search for a saddle and its ends in our DFT code, with the learned potential PET-MAD choosing the steps (139 atoms): 1,259 s on 16 vCPUs (AMD EPYC).", "rev-vdW-DF2 relaxation of a slab in our DFT code (112 atoms): 58 s on 16 vCPUs (AMD EPYC).", "rev-vdW-DF2 single point on a slab in our DFT code, with a search for lower electronic states, 3 runs (112 to 139 atoms): 33 to 1,088 s each on 16 vCPUs (AMD EPYC, Intel Xeon).", "r²SCAN+rVV10 single point on a slab in our DFT code, with a search for lower electronic states, 2 runs (112 to 139 atoms): 116 to 299 s each on 16 vCPUs (AMD EPYC).", "optB88-vdW single point on a slab in our DFT code, with a search for lower electronic states, 2 runs (112 to 139 atoms): 59 to 92 s each on 16 vCPUs (AMD EPYC, Intel Xeon).", "RPBE single point on a slab in our DFT code, with a search for lower electronic states, 2 runs (112 to 139 atoms): 26 to 92 s each on 16 vCPUs (AMD EPYC, Intel Xeon).", "searches for saddles and their ends with a learned potential, and not DFT (139 atoms): 32 s on one shared H100.", "rev-vdW-DF2 force constants of an adsorbate by finite differences in our DFT code, 5 runs (139 atoms): 932 to 1,294 s each on 16 vCPUs (AMD EPYC, Intel Xeon)."]}